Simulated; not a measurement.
{"formula": "TiBr2", "space_group": "P-3m1", "property": "relaxed structure and ground state", "method": {"name": "RPBE", "program": "dft", "in_general": "The crystal is relaxed with density functional theory in a plane-wave PAW code, using RPBE, a GGA functional, with spin. DFT starts from a learned potential's guess (PET-MAD or PET-OMat) where that lies near the starting structure, and from the starting structure too where the guess goes far. A few collinear magnetic orders are tried wherever a moment survives, and the relaxation keeps the starting symmetry unless such an order lowers it. All this is at 0 K, for perfectly ordered crystals, without zero-point energy, spin–orbit coupling, a Hubbard U or long-range dispersion forces."}, "caution": "Some of these results are doubtful; see the notes after them.", "structure": {"cell": {"a": 3.848, "c": 7.953}, "sites": [["Ti", "1a", 0, 0, 0], ["Br", "2d", "1/3", "2/3", 0.197]], "relaxed_in": "RPBE", "starting_structure": "a calculated one from the Materials Project", "before_relaxation": {"space_group": "P-3m1", "cell": {"a": 3.881, "c": 6.424}, "sites": [["Ti", "1a", 0, 0, 0], ["Br", "2d", "1/3", "2/3", 0.2349]]}}, "values": {"volume_Å3_per_atom": 33.99, "density_g_per_cm3": 3.38, "formation_energy_eV_per_atom": -1.054, "band_gap_eV": 0.26, "least_direct_gap_eV": 0.34, "magnetic_order": "antiferromagnetic", "net_spin_moment_μB_per_formula_unit": 0.0, "largest_atomic_spin_moment_μB": 1.46}, "measured": ["Measured at an unlisted temperature: a = 3.629 Å and c = 6.492 Å (Ehrlich et al., Zeitschrift für anorganische und allgemeine Chemie 312, 80, 1961; COD 1535971). The relaxed volume is 37.7% larger. Only the cell is compared, since that entry's coordinates are uncertain."], "notes_on_the_results": {"notes": ["Relaxed TiBr₂: space group P-3m1, 3 atoms in the primitive cell, 33.99 Å³ per atom, 3.38 g/cm³", "Neighbours: Ti has 6 Br at 2.72 Å [TiBr₆ octahedron]. Br has 3 Ti at 2.72 Å. The shortest Ti–Ti distance is 3.85 Å.", "The strongest bonds, judged by their lengths, form layers, and the shortest contact between those is Br–Br at 5.31 Å.", "DFT ends in this structure both from the starting structure and from a learned potential's guess.", "Formation energy: −1.054 eV per atom, from hcp Ti (space group P6_3/mmc) and solid Br₂ (space group Cmce).", "Magnetism: antiferromagnetic, with no net moment. Spins are opposed in 2/3 of the Ti–Ti pairs at 3.85 Å. The spins form alternating (011) layers, 3.1 Å apart. The moments within atomic spheres, whose radii are about 0.4 of each atom's shortest bond and so grow with it, are Ti ±1.46 μB.", "This is the lowest state found from 17 collinear starts. On the structure relaxed from parallel spins, rougher runs with fewer k-points give the states these energies in meV per Ti, by the share of Ti–Ti pairs that are opposed: this order (2/3 at 3.82 Å, 2/3 at 6.62 Å and all at 8.02 Å), −21; 2/3 at 3.82 Å, 2/3 at 6.62 Å and half at 8.02 Å, −21; 2/3 at 3.82 Å, 2/3 at 6.62 Å and none at 8.02 Å, −21; 2/3 at 3.82 Å, 1/3 at 6.62 Å and none at 8.02 Å, −18.4; parallel, 0. With each relaxed and with the full k-points, this state lies 19.5 meV per Ti below parallel spins. The list leaves out further states, from −18.4 up.", "The starting symmetry leaves electrons in a partly filled degenerate level, which this order's lower symmetry splits. Parallel spins weren't found with the same distortion, so the small difference between the two may hold more than a coupling of the spins, and isn't counted as one.", "This order strains the crystal by up to 0.7%, which is averaged out in the structure above. Before that averaging, Ti has 6 Br (4 at 2.71 and 2 at 2.74 Å).", "Band gap (RPBE): 0.26 eV, indirect. The least direct gap is 0.34 eV. That is in the zone of the magnetic cell, which is twice as large as the crystal's primitive cell and folds its bands."], "on_the_method": {"caveats": ["Its layers, chains or molecules are all but unbound in this functional, so its volume probably depends on where the relaxation stopped."]}}, "run_times": {"this_calculation": ["RPBE single point, 22 runs: from 3 s (3 atoms, 243 k-points, light settings) to 15 s (12 atoms, 64 k-points, spin-polarised, light settings) on 4 vCPUs, summing to 1.8 min.", "RPBE single point (12 atoms, 64 k-points, spin-polarised, light settings): 11 s on 16 vCPUs (Intel Xeon).", "RPBE relaxation, 4 runs (3 atoms, spin-polarised): from 4 s (196 k-points, 2 steps) to 16 s (576 k-points, 11 steps) on 4 vCPUs, summing to 32 s.", "RPBE relaxation, 3 runs (spin-polarised): from 6 s (6 atoms, 200 k-points, 2 steps) to 14 s (6 atoms, 120 k-points, 8 steps) on 16 vCPUs, summing to 27 s.", "RPBE single point with band energies (6 atoms, 200 k-points, bands at 183 k-points, spin-polarised): 8 s on 16 vCPUs (Intel Xeon).", "RPBE single point with band energies, 2 runs (6 atoms, 200 k-points, spin-polarised): 8 s (bands at 26 k-points) and 9 s (bands at 60 k-points) on 4 vCPUs (AMD EPYC).", "Together these used 23 vCPU-minutes."]}}